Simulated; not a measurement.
{"formula": "CuInTeS", "space_group": "Cc", "property": "surface energy and band edges", "of": {"face": "(0 1 0)", "termination": "Cu, with S at 0.12 Å beneath it as cut"}, "method": {"name": "r²SCAN+rVV10 on a slab, with HSE06 for the band edges that are marked so", "program": "dft", "known_error": "In our tests on ten faces, ionisation energies were on average 0.4 eV off in HSE06 and 0.8 in r²SCAN, and up to 1.1 and 1.7 too low (MgO), and seven faces' affinities 0.3 and 0.4 eV off on average, and up to 0.9 and 1.2; the surface energy is untested."}, "notes": ["The cut breaks 4.1 Cu–S (2.28 Å) and 4.1 In–Te (2.78 Å) bonds per nm², for the two new faces together.", "The slab is bare and stoichiometric. A learned potential (PET-OMat) chose its cut and starting positions, from which r²SCAN+rVV10 relaxed it, with its middle held. A reconstruction may have been missed.", "The values leave out spin–orbit coupling.", "The remaining notes are on the crystal's structure and ground state.", "r²SCAN+rVV10 puts Cu's and Ag's filled d levels too high, so such a compound's gap is typically 0.6 to 1.1 eV too narrow, and can close."], "values": {"surface_energy_J_per_m2": 0.54, "ionisation_energy_eV": 5.12, "electron_affinity_eV": 4.65, "ionisation_energy_hse06_eV": 5.56, "electron_affinity_hse06_eV": 4.47, "gap_at_face_eV": 0.47, "tensile_surface_stress_averaged_over_directions_N_per_m": 0.0, "outer_atoms_move_out_from_slab_middle_A": {"Cu": -0.78}}, "structure": {"cell": {"a": 8.259, "b": 8.261, "c": 7.165, "beta": 125.06}, "sites": [["Cu", "4a", 0, 0.0969, 0], ["In", "4a", 0.0433, 0.3608, 0.5004], ["Te", "4a", 0.379, 0.1437, 0.2488], ["S", "4a", 0.4136, 0.3882, 0.7514]], "relaxed_in": "r²SCAN+rVV10", "starting_structure": "a calculated one from the Open Quantum Materials Database", "slab": {"atoms": 40, "thickness_A": 20.7, "surface_cell": {"a": 7.16, "b": 7.18, "gamma": 109.7}}}, "ground_state": {"method": "r²SCAN+rVV10", "program": "dft", "energy_above_hull_meV_per_atom": 23, "magnetic_order": "none"}, "notes_on_the_results": {"notes": ["Another cut of this face gives 0.53 J/m²."]}, "run_times": {"this_property": ["The learned potential PET-OMat, first guess at the structure, which DFT may not use (8 atoms): 8 s on 4 vCPUs (Intel Xeon).", "The learned potential PET-OMat, screening and relaxations of candidate slabs, 3 runs (at most 128 atoms): from 41 s (1 face) to 3.8 min (14 faces) on 16 vCPUs, summing to 5.7 min.", "r²SCAN+rVV10 single point, 16 runs: from 16 s (24 atoms, 9 k-points, cell with vacuum) to 4.9 min (64 atoms, 40 k-points, cell with vacuum) on 16 vCPUs (AMD EPYC), summing to 16 min.", "r²SCAN+rVV10 single point, 5 runs: from 23 s (8 atoms, 140 k-points) to 60 s (24 atoms, 9 k-points, cell with vacuum) on 4 vCPUs (AMD EPYC), summing to 3.2 min.", "r²SCAN+rVV10 relaxation in a fixed cell, 8 runs (16 k-points, cell with vacuum): from 45 s (24 atoms, 6 steps) to 1.8 min (40 atoms, 5 steps) on 16 vCPUs (AMD EPYC), summing to 9.2 min.", "r²SCAN+rVV10 single point with band energies, 4 runs (cell with vacuum): from 82 s (32 atoms, 20 k-points, bands at 29 k-points) to 91 s (40 atoms, 16 k-points, bands at 20 k-points) on 16 vCPUs (AMD EPYC), summing to 5.7 min.", "r²SCAN+rVV10 single point with band energies, 2 runs (8 atoms, bands at 1 k-point): 11 s (75 k-points) and 12 s (100 k-points) on 4 vCPUs (AMD EPYC).", "HSE06 single point with band energies (8 atoms, 75 k-points, bands at 1 k-point): 39 s on 16 vCPUs (AMD EPYC).", "HSE06 single point, 4 runs (24 atoms, 9 k-points, cell with vacuum): 7.4 to 9.8 min each on 16 vCPUs (AMD EPYC), summing to 35 min.", "Together these used 20 vCPU-hours.", "These runs were for 5 cuts of its faces together."]}}